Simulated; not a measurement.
{"series": "Wet etching of SiH₂(OH)–Ge(SiH₃)₃, with 3 further water molecules", "what_changes": "the etchant", "about": "These values are gathered from the members' own records, and the series may have further members that aren't given here. A pair of members is compared in the methods that have both. The methods disagree on it if two put it in opposite orders, each by more than any stated margin, and it's otherwise too close to tell if one is within that margin. Signs are counted likewise. A percentage is null where the mean size is within the margin. Agreement between methods doesn't show that they're right.", "quantities": [{"quantity": "the free-energy barrier at 25 °C, in kJ/mol, as the largest rise from the separate reactants, their complex or an intermediate", "methods_and_checks": ["Each cluster is a free molecule, whose name gives the bond that breaks after a dash, or as atoms 1 and 2 of its SMILES, and one step's rate isn't a film's etch rate. The functionals' values are def2-TZVPD single points by PySCF 2.15.1, in SMD water unless another continuum is named, on B3LYP-D4's structures, which a learned potential proposed, and with B3LYP-D4's vibrations. Any CCSD(T) is Psi4 1.11's DLPNO, with MP2's correction to the basis limit and ωB97M-V's solvation. The separate reactants are the cluster alone, and the etchant with its waters, each at 1 mol/L but for water, which is pure. Every method's barrier is along the path whose top is the lowest found by ωB97M-V, though it may start from a minimum beside that path, and every method's highest free energy is on that same path, which needn't be the lowest by the other methods. These calculations missed their check against measurements. ωB97M-V's barriers are 13 kJ/mol (17%) off on average for molecules in water, and order 49 of 53 clearly different pairs rightly, but its differences are about as far off as the measured ones are large. Against films' etch rates it's 27 kJ/mol (30%) off for Si, Ge and their compounds, and 44 (54%) too low for metals' oxides. It orders only 24 of 35 clear pairs of films rightly, and wrongly makes nitride faster than silica in dilute HF, and Ge slower than Si in H₂O₂.", {"for": ["OH⁻"], "about": "Water's own path also runs in such a bath, so a barrier above water's doesn't mean that this etchant slows the step."}, {"for": ["H₂O₂, as an oxidant", "HO₂⁻, as an oxidant", "peracetic acid, as an oxidant"], "about": "In our oxidations by peroxides, ωB97M-V is on average 14 kJ/mol (about 12% of the barrier) above CCSD(T) at 100 highest saddles whose O–O is over 1.7 Å, by up to 49, but on average level with it at 292 shorter ones. So a barrier with a long O–O is probably too high, and its choice between two mechanisms with unlike O–O lengths is unreliable."}, {"for": ["H₂O₂, as an oxidant", "HO₂⁻, as an oxidant", "peracetic acid, as an oxidant"], "about": "The products' complex is the lowest oxidised form that was found, which may lie further steps beyond the last saddle."}], "members": [{"member": "water", "note": "Associative. Its record lists a doubt.", "ωB97M-V": 55.1, "PBE0-D3(BJ)": 55.3, "r²SCAN-D4": 49.6, "LC-ωPBE-D3(BJ)": 74.2, "ωB97M-V in C-PCM": 61.1}, {"member": "OH⁻", "note": "Direct.", "ωB97M-V": 61.4, "PBE0-D3(BJ)": 63.8, "r²SCAN-D4": 58.9, "LC-ωPBE-D3(BJ)": 65.5, "ωB97M-V in C-PCM": 55.6}, {"member": "HF", "note": "Associative. Its record lists a doubt.", "ωB97M-V": 53.2, "PBE0-D3(BJ)": 54.2, "r²SCAN-D4": 48.0, "LC-ωPBE-D3(BJ)": 65.5, "ωB97M-V in C-PCM": 66.2}, {"member": "F⁻", "note": "Associative.", "ωB97M-V": 32.8, "PBE0-D3(BJ)": 39.2, "r²SCAN-D4": 32.4, "LC-ωPBE-D3(BJ)": 42.5, "ωB97M-V in C-PCM": 33.4}, {"member": "HF₂⁻", "note": "Associative. Its record lists a doubt.", "ωB97M-V": 45.2, "PBE0-D3(BJ)": 51.7, "r²SCAN-D4": 47.4, "LC-ωPBE-D3(BJ)": 62.7, "ωB97M-V in C-PCM": 44.3}, {"member": "H₂O₂, as an oxidant", "note": "Oxidation in several steps.", "ωB97M-V": 93.6, "PBE0-D3(BJ)": 77.9, "r²SCAN-D4": 59.2, "LC-ωPBE-D3(BJ)": 117.1, "ωB97M-V in C-PCM": 91.7}, {"member": "HO₂⁻, as an oxidant", "note": "Oxidation in several steps.", "ωB97M-V": 34.4, "PBE0-D3(BJ)": 41.3, "r²SCAN-D4": 37.5, "LC-ωPBE-D3(BJ)": 52.5, "ωB97M-V in C-PCM": 29.6}, {"member": "peracetic acid, as an oxidant", "note": "Oxidation in several steps.", "ωB97M-V": 75.6, "PBE0-D3(BJ)": 66.2, "r²SCAN-D4": 57.1, "LC-ωPBE-D3(BJ)": 91.8, "ωB97M-V in C-PCM": 85.6}], "agreement": {"margin": 4.0, "all methods": {"on_each_member's_sign": {"agree": 8, "disagree": 0}, "on_each_pair's_order": {"agree": 18, "disagree": 3, "too_close_to_tell": 7}}, "PBE0-D3(BJ) against ωB97M-V": {"on_each_member's_sign": {"agree": 8, "disagree": 0}, "on_each_pair's_order": {"agree": 23, "disagree": 0, "too_close_to_tell": 5}, "mean_difference": -0.212, "mean_absolute_difference_as_percent_of_the_mean_size": 10.7, "mean_absolute_difference_in_changes_between_members_as_percent_of_their_mean_size": 37.8}, "r²SCAN-D4 against ωB97M-V": {"on_each_member's_sign": {"agree": 8, "disagree": 0}, "on_each_pair's_order": {"agree": 21, "disagree": 0, "too_close_to_tell": 7}, "mean_difference": -7.65, "mean_absolute_difference_as_percent_of_the_mean_size": 15.9, "mean_absolute_difference_in_changes_between_members_as_percent_of_their_mean_size": 56.3}, "LC-ωPBE-D3(BJ) against ωB97M-V": {"on_each_member's_sign": {"agree": 8, "disagree": 0}, "on_each_pair's_order": {"agree": 22, "disagree": 1, "too_close_to_tell": 5}, "mean_difference": 15.1, "mean_absolute_difference_as_percent_of_the_mean_size": 26.7, "mean_absolute_difference_in_changes_between_members_as_percent_of_their_mean_size": 29.5}, "ωB97M-V in C-PCM against ωB97M-V": {"on_each_member's_sign": {"agree": 8, "disagree": 0}, "on_each_pair's_order": {"agree": 24, "disagree": 2, "too_close_to_tell": 2}, "mean_difference": 2.03, "mean_absolute_difference_as_percent_of_the_mean_size": 9.5, "mean_absolute_difference_in_changes_between_members_as_percent_of_their_mean_size": 33.8}}}, {"quantity": "the path's highest free energy above the separate reactants at 25 °C, in kJ/mol", "methods_and_checks": ["Each cluster is a free molecule, whose name gives the bond that breaks after a dash, or as atoms 1 and 2 of its SMILES, and one step's rate isn't a film's etch rate. The functionals' values are def2-TZVPD single points by PySCF 2.15.1, in SMD water unless another continuum is named, on B3LYP-D4's structures, which a learned potential proposed, and with B3LYP-D4's vibrations. Any CCSD(T) is Psi4 1.11's DLPNO, with MP2's correction to the basis limit and ωB97M-V's solvation. The separate reactants are the cluster alone, and the etchant with its waters, each at 1 mol/L but for water, which is pure. Every method's barrier is along the path whose top is the lowest found by ωB97M-V, though it may start from a minimum beside that path, and every method's highest free energy is on that same path, which needn't be the lowest by the other methods. These calculations missed their check against measurements. ωB97M-V's barriers are 13 kJ/mol (17%) off on average for molecules in water, and order 49 of 53 clearly different pairs rightly, but its differences are about as far off as the measured ones are large. Against films' etch rates it's 27 kJ/mol (30%) off for Si, Ge and their compounds, and 44 (54%) too low for metals' oxides. It orders only 24 of 35 clear pairs of films rightly, and wrongly makes nitride faster than silica in dilute HF, and Ge slower than Si in H₂O₂.", {"for": ["OH⁻"], "about": "Water's own path also runs in such a bath, so a barrier above water's doesn't mean that this etchant slows the step."}, {"for": ["H₂O₂, as an oxidant", "HO₂⁻, as an oxidant", "peracetic acid, as an oxidant"], "about": "In our oxidations by peroxides, ωB97M-V is on average 14 kJ/mol (about 12% of the barrier) above CCSD(T) at 100 highest saddles whose O–O is over 1.7 Å, by up to 49, but on average level with it at 292 shorter ones. So a barrier with a long O–O is probably too high, and its choice between two mechanisms with unlike O–O lengths is unreliable."}, {"for": ["H₂O₂, as an oxidant", "HO₂⁻, as an oxidant", "peracetic acid, as an oxidant"], "about": "The products' complex is the lowest oxidised form that was found, which may lie further steps beyond the last saddle."}], "members": [{"member": "water", "ωB97M-V": 55.1, "PBE0-D3(BJ)": 55.3, "r²SCAN-D4": 49.6, "LC-ωPBE-D3(BJ)": 74.2, "ωB97M-V in C-PCM": 61.1}, {"member": "OH⁻", "ωB97M-V": 45.6, "PBE0-D3(BJ)": 46.4, "r²SCAN-D4": 39.0, "LC-ωPBE-D3(BJ)": 54.1, "ωB97M-V in C-PCM": 38.1}, {"member": "HF", "ωB97M-V": 53.2, "PBE0-D3(BJ)": 54.2, "r²SCAN-D4": 48.0, "LC-ωPBE-D3(BJ)": 65.5, "ωB97M-V in C-PCM": 66.2}, {"member": "F⁻", "ωB97M-V": 32.8, "PBE0-D3(BJ)": 39.2, "r²SCAN-D4": 32.4, "LC-ωPBE-D3(BJ)": 42.5, "ωB97M-V in C-PCM": 33.4}, {"member": "HF₂⁻", "ωB97M-V": 45.2, "PBE0-D3(BJ)": 51.7, "r²SCAN-D4": 47.4, "LC-ωPBE-D3(BJ)": 62.7, "ωB97M-V in C-PCM": 44.3}, {"member": "H₂O₂, as an oxidant", "ωB97M-V": 93.6, "PBE0-D3(BJ)": 77.9, "r²SCAN-D4": 59.2, "LC-ωPBE-D3(BJ)": 117.1, "ωB97M-V in C-PCM": 91.7}, {"member": "HO₂⁻, as an oxidant", "ωB97M-V": 34.4, "PBE0-D3(BJ)": 39.9, "r²SCAN-D4": 32.4, "LC-ωPBE-D3(BJ)": 52.5, "ωB97M-V in C-PCM": 28.3}, {"member": "peracetic acid, as an oxidant", "ωB97M-V": 75.6, "PBE0-D3(BJ)": 66.2, "r²SCAN-D4": 57.1, "LC-ωPBE-D3(BJ)": 91.8, "ωB97M-V in C-PCM": 85.6}], "agreement": {"margin": 4.0, "all methods": {"on_each_member's_sign": {"agree": 8, "disagree": 0}, "on_each_pair's_order": {"agree": 21, "disagree": 2, "too_close_to_tell": 5}}, "PBE0-D3(BJ) against ωB97M-V": {"on_each_member's_sign": {"agree": 8, "disagree": 0}, "on_each_pair's_order": {"agree": 23, "disagree": 0, "too_close_to_tell": 5}, "mean_difference": -0.587, "mean_absolute_difference_as_percent_of_the_mean_size": 10.4, "mean_absolute_difference_in_changes_between_members_as_percent_of_their_mean_size": 37.4}, "r²SCAN-D4 against ωB97M-V": {"on_each_member's_sign": {"agree": 8, "disagree": 0}, "on_each_pair's_order": {"agree": 22, "disagree": 0, "too_close_to_tell": 6}, "mean_difference": -8.8, "mean_absolute_difference_as_percent_of_the_mean_size": 17.2, "mean_absolute_difference_in_changes_between_members_as_percent_of_their_mean_size": 53.9}, "LC-ωPBE-D3(BJ) against ωB97M-V": {"on_each_member's_sign": {"agree": 8, "disagree": 0}, "on_each_pair's_order": {"agree": 23, "disagree": 0, "too_close_to_tell": 5}, "mean_difference": 15.6, "mean_absolute_difference_as_percent_of_the_mean_size": 28.7, "mean_absolute_difference_in_changes_between_members_as_percent_of_their_mean_size": 25.5}, "ωB97M-V in C-PCM against ωB97M-V": {"on_each_member's_sign": {"agree": 8, "disagree": 0}, "on_each_pair's_order": {"agree": 25, "disagree": 0, "too_close_to_tell": 3}, "mean_difference": 1.65, "mean_absolute_difference_as_percent_of_the_mean_size": 10.6, "mean_absolute_difference_in_changes_between_members_as_percent_of_their_mean_size": 37.3}}}, {"quantity": "the free energy of the whole reaction with the neutral reagent, between separate molecules with no explicit water at 25 °C, in kJ/mol", "methods_and_checks": ["Each cluster is a free molecule, whose name gives the bond that breaks after a dash, or as atoms 1 and 2 of its SMILES, and one step's rate isn't a film's etch rate. The functionals' values are def2-TZVPD single points by PySCF 2.15.1, in SMD water unless another continuum is named, on B3LYP-D4's structures, which a learned potential proposed, and with B3LYP-D4's vibrations. Any CCSD(T) is Psi4 1.11's DLPNO, with MP2's correction to the basis limit and ωB97M-V's solvation. The separate reactants are the cluster alone, and the etchant with its waters, each at 1 mol/L but for water, which is pure.", "Against eight measured equilibria, ωB97M-V's net reactions are 28 kJ/mol (109%) too favourable for the four in which HF replaces a borate's OH, and 6 (47%) off on average for the rest.", {"for": ["HF"], "about": "Against the NBS tables (Wagman et al., J. Phys. Chem. Ref. Data 11, Suppl. 2, 1982), ωB97M-V in SMD hydrates a lone HF 14 kJ/mol (43%) too weakly, and a water 4 kJ/mol (16%) too strongly, which by itself makes the side with HF too high."}], "members": [{"member": "water", "ωB97M-V": -89.8, "PBE0-D3(BJ)": -71.8, "r²SCAN-D4": -85.0, "LC-ωPBE-D3(BJ)": -78.0, "CCSD(T)": -85.2, "ωB97M-V in C-PCM": -93.9}, {"member": "HF", "ωB97M-V": -123.7, "PBE0-D3(BJ)": -103.9, "r²SCAN-D4": -120.3, "LC-ωPBE-D3(BJ)": -110.8, "CCSD(T)": -119.4, "ωB97M-V in C-PCM": -125.2}, {"member": "H₂O₂, as an oxidant", "ωB97M-V": -432.9, "PBE0-D3(BJ)": -410.6, "r²SCAN-D4": -422.9, "LC-ωPBE-D3(BJ)": -424.0, "CCSD(T)": -437.4, "ωB97M-V in C-PCM": -432.6}, {"member": "peracetic acid, as an oxidant", "ωB97M-V": -436.3, "PBE0-D3(BJ)": -411.6, "r²SCAN-D4": -416.7, "LC-ωPBE-D3(BJ)": -428.4, "CCSD(T)": -438.0, "ωB97M-V in C-PCM": -434.0}], "agreement": {"margin": 4.0, "all methods": {"on_each_member's_sign": {"agree": 4, "disagree": 0}, "on_each_pair's_order": {"agree": 5, "disagree": 1}}, "PBE0-D3(BJ) against ωB97M-V": {"on_each_member's_sign": {"agree": 4, "disagree": 0}, "on_each_pair's_order": {"agree": 5, "disagree": 0, "too_close_to_tell": 1}, "mean_difference": 21.2, "mean_absolute_difference_as_percent_of_the_mean_size": 7.8, "mean_absolute_difference_in_changes_between_members_as_percent_of_their_mean_size": 1.7}, "r²SCAN-D4 against ωB97M-V": {"on_each_member's_sign": {"agree": 4, "disagree": 0}, "on_each_pair's_order": {"agree": 5, "disagree": 0, "too_close_to_tell": 1}, "mean_difference": 9.45, "mean_absolute_difference_as_percent_of_the_mean_size": 3.5, "mean_absolute_difference_in_changes_between_members_as_percent_of_their_mean_size": 4.0}, "LC-ωPBE-D3(BJ) against ωB97M-V": {"on_each_member's_sign": {"agree": 4, "disagree": 0}, "on_each_pair's_order": {"agree": 5, "disagree": 0, "too_close_to_tell": 1}, "mean_difference": 10.4, "mean_absolute_difference_as_percent_of_the_mean_size": 3.8, "mean_absolute_difference_in_changes_between_members_as_percent_of_their_mean_size": 1.3}, "CCSD(T) against ωB97M-V": {"on_each_member's_sign": {"agree": 4, "disagree": 0}, "on_each_pair's_order": {"agree": 5, "disagree": 0, "too_close_to_tell": 1}, "mean_difference": 0.675, "mean_absolute_difference_as_percent_of_the_mean_size": 1.4, "mean_absolute_difference_in_changes_between_members_as_percent_of_their_mean_size": 2.5}, "ωB97M-V in C-PCM against ωB97M-V": {"on_each_member's_sign": {"agree": 4, "disagree": 0}, "on_each_pair's_order": {"agree": 5, "disagree": 0, "too_close_to_tell": 1}, "mean_difference": -0.75, "mean_absolute_difference_as_percent_of_the_mean_size": 0.8, "mean_absolute_difference_in_changes_between_members_as_percent_of_their_mean_size": 1.6}}}]}